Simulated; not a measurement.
{"formula": "Ca2MgIr4Ga3", "space_group": "P-4m2", "property": "Bader charges", "method": {"name": "r²SCAN, with Bader's analysis of the density", "program": "our DFT code", "known_error": "In our tests on over 100 crystals, our DFT code's and VASP's mean charges of an element differed by 0.01 e in the median, and by about 0.3 e at most, in perchlorates, where our DFT code's match a calculation with all the electrons."}, "notes": ["Sites are numbered by element in the order of the structure's list, and are given only where an element's atoms differ by 0.05 e or more.", "A Bader charge is not an oxidation state: in a salt it's usually smaller, and in an alloy it also counts how the atoms share the space.", "Our own script averages the atoms' charges, and gives any maximum of the density on a bond between two like atoms of a non-metal or metalloid to those atoms.", "Electrons between the atoms, as in an electride, count as an atom's unless the density has a maximum there.", "The values leave out spin–orbit coupling."], "values": {"mean_charges_e": {"Ca": 1.45, "Mg": 1.55, "Ir": -1.42, "Ga": 0.4}, "charges_of_unlike_sites_e": {"Ir1": -0.96, "Ir2": -0.96, "Ir3": -1.87, "Ga1": 0.3, "Ga2": 0.46}, "mean_basin_volumes_Å3": {"Ca": 13.4, "Mg": 5.7, "Ir": 26.9, "Ga": 14.5}}, "structure": {"cell": {"a": 4.188, "c": 10.469}, "sites": [["Ca", "2g", 0, 0.5, 0.2608], ["Mg", "1a", 0, 0, 0], ["Ir", "1c", 0.5, 0.5, 0.5], ["Ir", "1d", 0, 0, 0.5], ["Ir", "2g", 0, 0.5, 0.861], ["Ga", "1b", 0.5, 0.5, 0], ["Ga", "2g", 0, 0.5, 0.6267]], "relaxed_in": "r²SCAN", "starting_structure": "a calculated one from the Alexandria database"}, "ground_state": {"method": "r²SCAN", "program": "our DFT code", "energy_above_hull_meV_per_atom": 30, "magnetic_order": "none"}, "run_times": {"this_property": ["Our DFT code, r²SCAN single point with Bader charges (10 atoms, 486 k-points): 1.9 min on 4 vCPUs (Intel Xeon)."]}}